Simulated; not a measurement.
{"material": "Ba₀.₅Ca₀.₅ZrO₃/BaZrO₃ on Ba₀.₅Ca₀.₅ZrO₃(001)", "family": "junctions of perovskite oxides", "design": {"substrate": "Ba0.5Ca0.5ZrO3", "face": "001", "first": "Ba0.5Ca0.5ZrO3", "second": "BaZrO3"}, "junction": "Ba₀.₅Ca₀.₅ZrO₃/BaZrO₃ on Ba₀.₅Ca₀.₅ZrO₃(001)", "structure": "perovskite", "substrate": "Ba₀.₅Ca₀.₅ZrO₃", "face": "(001)", "method": {"program": "dft", "version": "0.2.0 for most permittivities and relaxations of superlattices", "settings": "PAW at 520 eV. Each layer is relaxed in r²SCAN as a strained bulk crystal. Its band edges are those of a dielectric-dependent hybrid, which is PBE0 with its share of exact exchange set once to the inverse of the layer's electronic permittivity in r²SCAN. r²SCAN adds the shifts from a finer k-mesh and from spin–orbit coupling. The potentials at the atoms of an r²SCAN superlattice line up the two layers, whose middles are held while the interfaces relax, and the barriers are the mean of its two interfaces'."}, "check_against_measurements": {"summary": "The barrier for holes was compared with five measured junctions (Schafranek et al., 2011; Treske et al., 2015; Baniecki et al., 2017; Kim et al., 2019; Hoffmann et al., 2026), which are too few for a verdict. Two of the five are photoemission values that their authors think 0.3 and 0.4 eV too small, and two more junctions were left out since laboratories disagree. Its mean error was 0.58 eV in a value, more than the measured values' mean size of 0.34 eV, and 0.43 eV in a change between two junctions, which beats predicting no change (0.73 eV) only through one of the five. Two barriers calculated as 1.1 eV were measured as 0.16 and 0.30 eV, and one calculated as −0.54 eV as 0.15 eV. HSE06, which hadn't been chosen beforehand, did better on the same five, with 0.37 eV in a value and 0.16 eV in a change. The barrier for electrons did worse than predicting no change, with a mean error of 1.2 eV on six junctions, whose values were derived from valence offsets and gaps, or from tunnelling fits that their authors call underestimates (Kim et al., 2017 and 2019; Cho et al., 2021). Alloys and the gaps are unchecked.", "properties": {"barrier for holes": {"bar": "missed, with too few cases, an error in a change of 0.43 eV, against a bar of 0.35 and 0.73 for predicting no change, and an error in a value of 0.58 eV, against a bar of 0.17", "least_change_taken_as_resolved": "0.75 eV"}}, "failed": {"barrier for electrons": "an error in a change of 0.83 eV, against a bar of 0.13 and 0.27 for predicting no change"}}, "warnings": "An alloy is one small ordered cell, the interfaces are undoped, and the atoms don't vibrate. Whether a layer could be grown, or would relax its strain, separate or take another structure, is untested. Each bulk layer keeps a centre of inversion, so a ferroelectric is calculated unpolarised. The superlattice's free planes can polarise. In five junctions with a titanate, barring their moves in the plane changed the r²SCAN line-up by up to 0.05 eV. Relaxed in the DFT code's r²SCAN, eleven alloys' lattice constants lay from 0.1% below to 0.8% above the interpolated ones, so an alloy's strains can be out by that much. Two B cations in equal amounts are in rock-salt order, whose gap may be far from a random alloy's. The layers share an AO plane at one interface and a BO₂ plane at the other, and the barriers are the mean of the two. Those planes leave no charge even where the cations' valences differ, so any electron gas is left out.", "definitions": "The barrier for electrons is the second layer's conduction edge less the first's, and that for holes is the first's valence edge less the second's. Of the four methods, the last is the result, and the only one that the check against measurements speaks of. The substrate only sets the lattice in the plane. Strain is positive under tension, against a lattice that in an alloy is interpolated linearly between calculated ones.", "barriers_from_the_first_layer_into_the_second_eV": {"r²SCAN": {"electrons": -0.102, "holes": -0.076}, "HSE06": {"electrons": -0.133, "holes": -0.061}, "dielectric-dependent hybrid": {"electrons": -0.153, "holes": -0.096}, "that hybrid with spin–orbit coupling": {"electrons": -0.175, "holes": -0.096}}, "calculated_alignment": "between straddling and staggered, as one barrier is under 0.1 eV", "layers": [{"material": "Ba₀.₅Ca₀.₅ZrO₃", "is_an_ordered_model_of_an_alloy": true, "strains_along_the_cell_vectors_in_the_plane_percent": [0.0, 0.0], "principal_strains_in_the_plane_percent": [0.0, 0.0], "strain_along_the_growth_percent": 0.82, "mean_bonds_A": {"Zr–O": 2.107}, "mean_B_O_B_angles_degrees": {"in the plane": 156.4, "across the plane": 155.7}, "electronic_permittivity_r2scan": 4.39, "share_of_exact_exchange": 0.228, "orbitals_of_the_edges_r2scan": {"valence": {"O 2p": 0.991}, "conduction": {"O 2p": 0.032, "Zr 4d": 0.967}}, "gap_eV": {"r²SCAN": 4.011, "HSE06": 5.005, "dielectric-dependent hybrid": 5.558, "that hybrid with spin–orbit coupling": 5.555}, "structure_before_relaxing_A": {"symbols": ["O", "O", "O", "O", "O", "O", "O", "O", "O", "O", "O", "O", "Zr", "Zr", "Zr", "Zr", "Ba", "Ca", "Ba", "Ca"], "cell": [[5.809, 0.0, 0.0], [0.0, 5.809, 0.0], [0.0, 0.0, 8.215]], "positions": [[1.307025, 1.597475, -0.205379], [4.211525, 1.307025, 0.205379], [1.597475, 4.501975, -0.205379], [4.501975, 4.211525, 0.205379], [0.290444, 0.0, 2.05375], [2.614056, 2.9045, 2.05375], [1.307025, 1.597475, 4.312879], [4.211525, 1.307025, 3.902121], [1.597475, 4.501975, 4.312879], [4.501975, 4.211525, 3.902121], [-0.290444, 0.0, 6.16125], [3.194944, 2.9045, 6.16125], [0.0, 0.0, 0.0], [2.9045, 2.9045, 0.0], [0.0, 0.0, 4.1075], [2.9045, 2.9045, 4.1075], [2.9045, 0.0, 2.05375], [0.0, 2.9045, 2.05375], [2.9045, 0.0, 6.16125], [0.0, 2.9045, 6.16125]]}, "structure_after_relaxing_A": {"symbols": ["O", "O", "O", "O", "O", "O", "O", "O", "O", "O", "O", "O", "Zr", "Zr", "Zr", "Zr", "Ba", "Ca", "Ba", "Ca"], "cell": [[5.809, 0.0, 0.0], [0.0, 5.809, 0.0], [0.0, 0.0, 8.282108]], "positions": [[1.191501, 1.713078, 7.866074], [4.140334, 1.235813, 0.001243], [1.668666, 4.573187, 8.280864], [4.617499, 4.095922, 0.416034], [0.196374, 0.399529, 2.070527], [2.503555, 2.709875, 2.070527], [1.191501, 1.713078, 4.557087], [4.140334, 1.235813, 4.139811], [1.668666, 4.573187, 4.142297], [4.617499, 4.095922, 3.72502], [5.612626, -0.399529, 6.211581], [3.305445, 3.099125, 6.211581], [-0.0, -0.0, 0.0], [2.9045, 2.9045, 0.0], [-0.0, -0.0, 4.141054], [2.9045, 2.9045, 4.141054], [2.968113, -0.064253, 2.070527], [0.088815, 2.814548, 2.070527], [2.840887, 0.064253, 6.211581], [-0.088815, 2.994452, 6.211581]]}}, {"material": "BaZrO₃", "is_an_ordered_model_of_an_alloy": false, "strains_along_the_cell_vectors_in_the_plane_percent": [-2.32, -2.32], "principal_strains_in_the_plane_percent": [-2.32, -2.32], "strain_along_the_growth_percent": 1.56, "mean_bonds_A": {"Zr–O": 2.091}, "mean_B_O_B_angles_degrees": {"in the plane": 166.0, "across the plane": 180.0}, "electronic_permittivity_r2scan": 4.51, "share_of_exact_exchange": 0.222, "orbitals_of_the_edges_r2scan": {"valence": {"O 2p": 0.987, "Ba 5p": 0.005}, "conduction": {"O 2p": 0.011, "Zr 4d": 0.988}}, "gap_eV": {"r²SCAN": 3.833, "HSE06": 4.812, "dielectric-dependent hybrid": 5.309, "that hybrid with spin–orbit coupling": 5.284}, "structure_before_relaxing_A": {"symbols": ["O", "O", "O", "O", "O", "O", "O", "O", "O", "O", "O", "O", "Zr", "Zr", "Zr", "Zr", "Ba", "Ba", "Ba", "Ba"], "cell": [[5.809, 0.0, 0.0], [0.0, 5.809, 0.0], [0.0, 0.0, 8.529311]], "positions": [[1.307025, 1.597475, -0.213241], [4.211525, 1.307025, 0.213241], [1.597475, 4.501975, -0.213241], [4.501975, 4.211525, 0.213241], [0.290439, 0.0, 2.132328], [2.614061, 2.9045, 2.132328], [1.597475, 1.307025, 4.477896], [4.501975, 1.597475, 4.051414], [1.307025, 4.211525, 4.477896], [4.211525, 4.501975, 4.051414], [-0.290439, 0.0, 6.396983], [3.194939, 2.9045, 6.396983], [0.0, 0.0, 0.0], [2.9045, 2.9045, 0.0], [0.0, 0.0, 4.264655], [2.9045, 2.9045, 4.264655], [2.9045, 0.0, 2.132328], [0.0, 2.9045, 2.132328], [2.9045, 0.0, 6.396983], [0.0, 2.9045, 6.396983]]}, "structure_after_relaxing_A": {"symbols": ["O", "O", "O", "O", "O", "O", "O", "O", "O", "O", "O", "O", "Zr", "Zr", "Zr", "Zr", "Ba", "Ba", "Ba", "Ba"], "cell": [[5.809, 0.0, 0.0], [0.0, 5.809, 0.0], [0.0, -4.2e-05, 8.540923]], "positions": [[1.274205, 1.630266, 8.540984], [4.178705, 1.274192, -6e-05], [1.630295, 4.534766, 8.540984], [4.534795, 4.178692, -6e-05], [9.7e-05, -1e-05, 2.135231], [2.904403, 2.90449, 2.135231], [1.630295, 1.274171, 4.270401], [4.534795, 1.630287, 4.270522], [1.274205, 4.178671, 4.270401], [4.178705, 4.534787, 4.270522], [5.808903, -3.1e-05, 6.405693], [2.904597, 2.904469, 6.405693], [0.0, -0.0, -0.0], [2.9045, 2.9045, 0.0], [0.0, -2.1e-05, 4.270462], [2.9045, 2.904479, 4.270462], [2.904537, -1e-05, 2.135231], [-3.7e-05, 2.90449, 2.135231], [2.904463, -3.1e-05, 6.405693], [3.7e-05, 2.904469, 6.405693]]}}], "superlattice": {"thicknesses_A": {"Ba₀.₅Ca₀.₅ZrO₃": 22.8, "BaZrO₃": 27.8}, "atoms_held": [1, 3, 6, 8, 11, 14, 17, 20, 23, 26, 29, 31, 34, 36, 39, 42, 45, 48, 51, 53, 56, 59, 63, 66, 70, 73, 76, 79, 82, 85, 89, 92, 95, 98, 102, 105, 108, 111, 115, 118], "structure_before_relaxing_A": {"symbols": ["O", "O", "O", "O", "O", "O", "O", "O", "O", "O", "O", "O", "O", "O", "O", "O", "O", "O", "O", "O", "O", "O", "O", "O", "O", "O", "O", "O", "O", "O", "O", "O", "O", "Zr", "Zr", "Zr", "Zr", "Zr", "Zr", "Zr", "Zr", "Zr", "Zr", "Zr", "Ba", "Ba", "Ba", "Ca", "Ca", "Ca", "Ba", "Ba", "Ca", "Ca", "Ca", "O", "O", "O", "O", "O", "O", "O", "O", "O", "O", "O", "O", "O", "O", "O", "O", "O", "O", "O", "O", "O", "O", "O", "O", "O", "O", "O", "O", "O", "O", "O", "O", "O", "O", "O", "O", "O", "O", "O", "Zr", "Zr", "Zr", "Zr", "Zr", "Zr", "Zr", "Zr", "Zr", "Zr", "Zr", "Zr", "Zr", "Ba", "Ba", "Ba", "Ba", "Ba", "Ba", "Ba", "Ba", "Ba", "Ba", "Ba", "Ba", "Ba"], "cell": [[5.809, 0.0, 0.0], [0.0, 5.809, 0.0], [0.0, -0.000136, 50.533797]], "positions": [[1.191501, 1.712941, 50.117763], [1.191501, 1.713078, 7.866074], [1.191501, 1.713078, 16.148182], [4.140334, 1.235813, 8.283351], [4.140334, 1.235813, 16.565459], [1.668666, 4.57305, 50.532553], [1.668666, 4.573187, 8.280864], [1.668666, 4.573187, 16.562972], [4.617499, 4.095922, 8.698142], [4.617499, 4.095922, 16.98025], [0.196374, 0.399529, 2.070527], [0.196374, 0.399529, 10.352635], [0.196374, 0.399529, 18.634743], [2.503555, 2.709875, 2.070527], [2.503555, 2.709875, 10.352635], [2.503555, 2.709875, 18.634743], [1.191501, 1.713078, 4.557087], [1.191501, 1.713078, 12.839195], [1.191501, 1.713078, 21.121303], [4.140334, 1.235813, 4.139811], [4.140334, 1.235813, 12.421919], [4.140334, 1.235813, 20.704027], [1.668666, 4.573187, 4.142297], [1.668666, 4.573187, 12.424405], [1.668666, 4.573187, 20.706513], [4.617499, 4.095922, 3.72502], [4.617499, 4.095922, 12.007128], [4.617499, 4.095922, 20.289236], [5.612626, 5.409471, 6.211581], [5.612626, 5.409471, 14.493689], [3.305445, 3.099125, 6.211581], [3.305445, 3.099125, 14.493689], [3.305445, 3.099125, 22.775797], [0.0, 0.0, 0.0], [0.0, 0.0, 8.282108], [0.0, 0.0, 16.564216], [2.9045, 2.9045, 8.282108], [2.9045, 2.9045, 16.564216], [0.0, 0.0, 4.141054], [0.0, 0.0, 12.423162], [0.0, 0.0, 20.70527], [2.9045, 2.9045, 4.141054], [2.9045, 2.9045, 12.423162], [2.9045, 2.9045, 20.70527], [2.968113, 5.744747, 2.070527], [2.968113, 5.744747, 10.352635], [2.968113, 5.744747, 18.634743], [0.088815, 2.814548, 2.070527], [0.088815, 2.814548, 10.352635], [0.088815, 2.814548, 18.634743], [2.840887, 0.064253, 6.211581], [2.840887, 0.064253, 14.493689], [5.720185, 2.994452, 6.211581], [5.720185, 2.994452, 14.493689], [5.720185, 2.994452, 22.775797], [1.274205, 1.630297, 24.911088], [1.274205, 1.630255, 33.452011], [1.274205, 1.630213, 41.992934], [4.178705, 1.274181, 24.910967], [4.178705, 1.274139, 33.45189], [4.178705, 1.274097, 41.992813], [4.178705, 1.274055, 50.533736], [1.630295, 4.534797, 24.911088], [1.630295, 4.534755, 33.452011], [1.630295, 4.534713, 41.992934], [4.534795, 4.178681, 24.910967], [4.534795, 4.178639, 33.45189], [4.534795, 4.178597, 41.992813], [4.534795, 4.178555, 50.533736], [9.7e-05, -2.1e-05, 27.046258], [9.7e-05, -6.3e-05, 35.587181], [9.7e-05, -0.000105, 44.128104], [2.904403, 2.904479, 27.046258], [2.904403, 2.904437, 35.587181], [2.904403, 2.904395, 44.128104], [1.630295, 1.27416, 29.181428], [1.630295, 1.274118, 37.722351], [1.630295, 1.274076, 46.263274], [4.534795, 1.630276, 29.181549], [4.534795, 1.630234, 37.722472], [4.534795, 1.630192, 46.263395], [1.274205, 4.17866, 29.181428], [1.274205, 4.178618, 37.722351], [1.274205, 4.178576, 46.263274], [4.178705, 4.534776, 29.181549], [4.178705, 4.534734, 37.722472], [4.178705, 4.534692, 46.263395], [5.808903, 0.0, 22.775797], [5.808903, -4.2e-05, 31.31672], [5.808903, -8.4e-05, 39.857643], [5.808903, -0.000126, 48.398566], [2.904597, 2.904458, 31.31672], [2.904597, 2.904416, 39.857643], [2.904597, 2.904374, 48.398566], [0.0, -1.1e-05, 24.911027], [0.0, -5.3e-05, 33.45195], [0.0, -9.5e-05, 41.992873], [2.9045, 2.904489, 24.911027], [2.9045, 2.904447, 33.45195], [2.9045, 2.904405, 41.992873], [2.9045, 2.9045, -0.0], [0.0, -3.2e-05, 29.181489], [0.0, -7.4e-05, 37.722412], [0.0, -0.000116, 46.263335], [2.9045, 2.904468, 29.181489], [2.9045, 2.904426, 37.722412], [2.9045, 2.904384, 46.263335], [2.904537, -2.1e-05, 27.046258], [2.904537, -6.3e-05, 35.587181], [2.904537, -0.000105, 44.128104], [5.808963, 2.904479, 27.046258], [5.808963, 2.904437, 35.587181], [5.808963, 2.904395, 44.128104], [2.904463, 0.0, 22.775797], [2.904463, -4.2e-05, 31.31672], [2.904463, -8.4e-05, 39.857643], [2.904463, -0.000126, 48.398566], [3.7e-05, 2.904458, 31.31672], [3.7e-05, 2.904416, 39.857643], [3.7e-05, 2.904374, 48.398566]]}, "structure_after_relaxing_A": {"symbols": ["O", "O", "O", "O", "O", "O", "O", "O", "O", "O", "O", "O", "O", "O", "O", "O", "O", "O", "O", "O", "O", "O", "O", "O", "O", "O", "O", "O", "O", "O", "O", "O", "O", "Zr", "Zr", "Zr", "Zr", "Zr", "Zr", "Zr", "Zr", "Zr", "Zr", "Zr", "Ba", "Ba", "Ba", "Ca", "Ca", "Ca", "Ba", "Ba", "Ca", "Ca", "Ca", "O", "O", "O", "O", "O", "O", "O", "O", "O", "O", "O", "O", "O", "O", "O", "O", "O", "O", "O", "O", "O", "O", "O", "O", "O", "O", "O", "O", "O", "O", "O", "O", "O", "O", "O", "O", "O", "O", "O", "Zr", "Zr", "Zr", "Zr", "Zr", "Zr", "Zr", "Zr", "Zr", "Zr", "Zr", "Zr", "Zr", "Ba", "Ba", "Ba", "Ba", "Ba", "Ba", "Ba", "Ba", "Ba", "Ba", "Ba", "Ba", "Ba"], "cell": [[5.809, 0.0, 0.0], [0.0, 5.809, 0.0], [0.0, -0.000136, 50.533797]], "positions": [[1.272978, 1.631691, 50.360863], [1.191501, 1.713078, 7.866074], [1.191283, 1.713466, 16.152088], [4.140334, 1.235813, 8.283351], [4.137713, 1.236935, 16.569822], [1.67713, 4.547218, 50.466369], [1.668666, 4.573187, 8.280864], [1.66928, 4.57754, 16.566893], [4.617499, 4.095922, 8.698142], [4.616508, 4.097158, 16.992815], [0.158967, 0.352641, 2.075276], [0.196374, 0.399529, 10.352635], [0.186785, 0.403676, 18.64628], [2.551286, 2.746854, 2.075279], [2.503555, 2.709875, 10.352635], [2.501341, 2.719862, 18.646316], [1.185804, 1.718958, 4.520987], [1.191501, 1.713078, 12.839195], [1.157814, 1.749939, 21.125664], [4.132406, 1.21194, 4.135631], [4.140334, 1.235813, 12.421919], [4.11578, 1.232773, 20.728323], [1.693197, 4.581718, 4.13757], [1.668666, 4.573187, 12.424405], [1.680506, 4.605871, 20.728286], [4.648696, 4.064938, 3.739107], [4.617499, 4.095922, 12.007128], [4.622809, 4.095706, 20.347399], [5.618057, 5.406065, 6.21262], [5.612626, 5.409471, 14.493689], [3.308652, 3.093994, 6.212666], [3.305445, 3.099125, 14.493689], [3.2523, 3.062274, 22.797831], [0.025813, -0.017379, -0.001805], [0.0, 0.0, 8.282108], [-0.001361, 0.001792, 16.569835], [2.9045, 2.9045, 8.282108], [2.901873, 2.905679, 16.569618], [0.002108, -0.018694, 4.142112], [0.0, 0.0, 12.423162], [-0.003671, 0.019611, 20.72352], [2.923453, 2.902603, 4.142068], [2.9045, 2.9045, 12.423162], [2.880496, 2.907912, 20.724357], [2.969404, 5.743031, 2.039443], [2.968113, 5.744747, 10.352635], [2.967794, 5.744227, 18.64777], [0.136648, 2.766291, 2.084149], [0.088815, 2.814548, 10.352635], [0.079035, 2.81709, 18.660115], [2.839697, 0.065225, 6.211164], [2.840887, 0.064253, 14.493689], [5.722492, 2.991687, 6.203722], [5.720185, 2.994452, 14.493689], [5.662651, 3.040855, 22.794944], [1.174995, 1.732673, 24.544725], [1.274205, 1.630255, 33.452011], [1.268544, 1.635852, 41.974727], [4.13142, 1.259403, 24.946945], [4.178705, 1.274139, 33.45189], [4.176275, 1.275529, 41.991564], [4.16718, 1.228345, 50.467526], [1.651, 4.588955, 24.949329], [1.630295, 4.534755, 33.452011], [1.628859, 4.537121, 41.991387], [4.547485, 4.168384, 25.042388], [4.534795, 4.178639, 33.45189], [4.529754, 4.183652, 42.010688], [4.633806, 4.079863, 50.874658], [0.078221, 0.094317, 27.024373], [9.7e-05, -6.3e-05, 35.587181], [0.02764, 0.026735, 44.126288], [2.814332, 2.826856, 27.023017], [2.904403, 2.904437, 35.587181], [2.877477, 2.876938, 44.126277], [1.634166, 1.270061, 29.241972], [1.630295, 1.274118, 37.722351], [1.595346, 1.309105, 46.335123], [4.526614, 1.616657, 29.171092], [4.534795, 1.630234, 37.722472], [4.513596, 1.616095, 46.258477], [1.287633, 4.186546, 29.169807], [1.274205, 4.178618, 37.722351], [1.288505, 4.199997, 46.259015], [4.205691, 4.507271, 29.106644], [4.178705, 4.534734, 37.722472], [4.181712, 4.531734, 46.174117], [5.655905, -0.345277, 22.798004], [5.790537, -0.015213, 31.309575], [5.808903, -8.4e-05, 39.857643], [5.722658, -0.098641, 48.398123], [2.918874, 2.922889, 31.309188], [2.904597, 2.904416, 39.857643], [3.004286, 2.990467, 48.398069], [-0.024731, 0.016229, 24.881861], [0.0, -5.3e-05, 33.45195], [0.000176, 0.003859, 41.992607], [2.888432, 2.931195, 24.882315], [2.9045, 2.904447, 33.45195], [2.900548, 2.904216, 41.992633], [2.922133, 2.878907, -0.001699], [0.009968, 0.006359, 29.168031], [0.0, -7.4e-05, 37.722412], [-0.010205, -0.005713, 46.261219], [2.897573, 2.894112, 29.168819], [2.9045, 2.904426, 37.722412], [2.910199, 2.914562, 46.261277], [2.9172, -0.0138, 27.060131], [2.904537, -6.3e-05, 35.587181], [2.897143, 0.007236, 44.123022], [5.797553, 2.911843, 27.024131], [5.808963, 2.904437, 35.587181], [5.805798, 2.907643, 44.130004], [2.835088, 0.066229, 22.832391], [2.913074, -0.008446, 31.313099], [2.904463, -8.4e-05, 39.857643], [2.891679, 0.012493, 48.362474], [0.001418, 2.903106, 31.307254], [3.7e-05, 2.904416, 39.857643], [0.009745, 2.894087, 48.397459]]}}, "run_times": ["r²SCAN relaxation of a strained layer in the DFT code, 4 runs (20 atoms): 30 to 86 s each on 16 vCPUs (AMD EPYC, Intel Xeon).", "r²SCAN bands and permittivity of a strained layer in the DFT code, 2 runs (20 atoms): 129 to 166 s each on 16 vCPUs (Intel Xeon).", "r²SCAN, HSE06, dielectric-dependent hybrid and spin–orbit levels of a strained layer in the DFT code, 2 runs (20 atoms): 153 to 193 s each on 16 vCPUs (AMD EPYC, Intel Xeon).", "r²SCAN relaxation of the superlattice (120 atoms): 226 s on 16 vCPUs (Intel Xeon)."]}